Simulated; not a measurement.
{"material": "amorphous Hf₈₂La₁₂Y₆ oxide", "family": "amorphous high-κ oxides", "design": {"base": "Hf", "second": "La", "second_percent": 12, "third": "Y", "third_percent": 6, "fourth": null, "fourth_percent": 0, "nitrogen": 0}, "nominal_atomic_percent": {"Hf": 28.18, "La": 4.12, "O": 65.64, "Y": 2.06}, "method": "One cell of this glass, which learned potentials quenched from the melt and DFT then relaxed. One cell's values scatter about the glass's. Springs kept the hot anions from pairing. So fast a quench leaves more disorder than a real glass has, and the composition may really crystallise or unmix. VASP then calculated the cells in r²SCAN+rVV10 at one k-point, without spin. A cell counts as relaxed if no force is over 0.15 eV/Å. A learned potential proposes how the ions follow a strain or a field, and directions in which it slides are pinned. That can leave one cell's modulus a fifth too high. The moduli are Voigt's averages, an upper bound. Neighbours are counted within 1.32 times the cation's usual distance to its three nearest anions, and their means are over the cations. The mean bond length averages each kind of bond's median. The formation energy is from the elements' crystals and molecules, whose runs had their own cutoff and k-meshes, with no correction. The electrons' responses are plain r²SCAN's. The spectrum is of independent electrons on a finer mesh, with the empty bands raised by HSE06's shift. Tauc's line is fitted where α is 30,000 to 200,000 per cm, and no gap is given where it ends well below the cells' lowest transitions. The index is at 633 nm, from ε∞ in a finite field, with that spectrum's dispersion.", "check_against_measurements": {"summary": "Against measurements on dense films and bulk glasses of oxides and oxynitrides, this method's mean error, and its root-mean-square error in a change, were: density 1% low and 5% (45 cases); Young's modulus 18% low and 21% (29 cases); index 1% high and 3% (34 cases); dielectric constant κ 3% low and 37% (76 cases); Tauc gap 13% low and 23% (31 cases, and 1 with no value). Over amorphous materials of all sorts, they were 1% high and 2% for 50 bond lengths, and 1% high and 13% for 53 coordination numbers. No formation energy or thermal conductivity was compared.", "properties": {"density": {"bar": "met", "least_change_taken_as_resolved": "12%"}, "Young's modulus": {"bar": "missed, with an error in a change of 21% (23% among films), against a bar of 11% and 64% for predicting no change", "least_change_taken_as_resolved": "26%"}, "refractive index": {"bar": "missed, with an error in a change of 4.1% among films, against a bar of 3.5% and 19% for predicting no change", "least_change_taken_as_resolved": "7%"}, "dielectric constant κ": {"bar": "missed, with an error in a change of 37% (45% among films), against a bar of 15% and 90% for predicting no change", "least_change_taken_as_resolved": "57%"}, "Tauc gap": {"bar": "missed, with an error in a change of 23%, against a bar of 9% and 39% for predicting no change", "least_change_taken_as_resolved": "26%"}, "mean bond length": {"bar": "missed, with an error in a change of 2.7% among films, against a bar of 2% and 22% for predicting no change", "least_change_taken_as_resolved": "4%"}, "mean coordination number": {"bar": "missed, with an error in a change of 13% (15% among films), against a bar of 10% and 69% for predicting no change", "least_change_taken_as_resolved": "17%"}}}, "atoms_in_the_cell": {"Hf": 28, "La": 4, "O": 65, "Y": 2}, "density_g_per_cm3": 8.869, "youngs_modulus_gpa": 129.622, "mean_coordination": 6.5, "mean_bond_length_angstrom": 2.159, "formation_energy_ev_per_atom": -3.781, "bulk_modulus_gpa": 96.181, "shear_modulus_gpa": 50.817, "failures": [], "structure_from_the_learned_potential": {"cubic_cell_side_angstrom": 10.889, "positions_angstrom": {"Hf": [[8.895, 10.503, 1.743], [5.926, 7.618, 8.422], [8.093, 10.15, 8.601], [3.067, 9.636, 9.213], [8.206, 1.904, 10.166], [7.52, 4.891, 7.24], [2.574, 3.375, 7.862], [7.148, 10.249, 5.506], [9.876, 2.819, 2.26], [10.879, 4.569, 4.88], [5.068, 1.052, 8.179], [9.277, 7.23, 5.74], [3.756, 9.184, 6.036], [4.879, 2.351, 5.084], [0.754, 1.104, 10.426], [4.534, 5.669, 5.619], [2.558, 3.57, 3.073], [0.829, 9.033, 0.813], [10.403, 2.338, 7.407], [7.187, 4.605, 3.845], [6.116, 9.45, 0.365], [3.646, 3.471, 0.047], [0.162, 10.001, 7.429], [6.436, 7.915, 3.361], [9.255, 7.11, 9.546], [6.18, 2.132, 1.835], [6.883, 4.701, 10.691], [9.448, 6.602, 1.928]], "La": [[3.509, 10.542, 2.618], [1.37, 7.62, 4.207], [1.779, 6.641, 7.98], [3.635, 6.856, 0.87]], "O": [[5.954, 6.57, 6.682], [6.569, 9.373, 7.416], [7.704, 6.399, 2.815], [10.316, 4.839, 1.619], [5.028, 8.519, 1.971], [5.035, 7.967, 10.313], [4.859, 10.534, 9.78], [6.419, 2.612, 3.772], [6.275, 2.631, 10.723], [5.359, 9.314, 4.696], [7.163, 4.079, 1.807], [3.426, 1.594, 3.941], [1.821, 2.47, 0.564], [2.184, 8.354, 2.122], [3.281, 5.058, 7.104], [0.202, 0.822, 6.281], [4.942, 5.029, 0.163], [5.649, 0.183, 1.632], [8.814, 10.472, 6.653], [2.483, 4.772, 1.39], [7.06, 1.077, 8.574], [10.35, 7.612, 0.371], [0.966, 3.501, 6.452], [9.068, 3.576, 6.76], [10.42, 10.543, 0.312], [10.625, 8.864, 5.652], [3.31, 7.273, 5.508], [5.907, 0.864, 6.088], [3.792, 2.286, 9.298], [3.743, 10.646, 7.453], [7.79, 8.34, 4.871], [10.769, 5.865, 9.22], [10.081, 2.552, 0.128], [1.677, 5.236, 4.041], [6.126, 4.092, 5.891], [4.014, 8.13, 7.99], [8.223, 10.788, 3.833], [8.203, 1.625, 1.506], [6.495, 5.697, 8.938], [9.67, 0.958, 8.857], [10.146, 6.505, 3.875], [0.833, 2.7, 8.919], [2.512, 4.655, 9.554], [5.53, 6.159, 3.858], [2.201, 10.562, 0.372], [1.405, 10.865, 8.856], [10.399, 0.911, 2.599], [0.164, 6.192, 6.196], [2.058, 8.088, 10.184], [3.944, 4.075, 4.439], [2.477, 9.76, 4.644], [7.805, 10.711, 10.697], [4.003, 2.386, 6.891], [7.456, 8.441, 9.654], [1.799, 8.9, 7.334], [9.874, 8.945, 8.682], [0.657, 3.022, 3.502], [9.095, 3.746, 3.863], [8.185, 5.574, 5.383], [8.309, 6.11, 0.159], [8.106, 3.735, 9.262], [8.579, 6.707, 7.619], [4.241, 2.767, 1.826], [7.604, 8.869, 1.777], [10.405, 9.123, 2.576]], "Y": [[0.573, 4.362, 10.666], [10.335, 10.716, 4.444]]}}, "structure_relaxed_by_dft": {"cubic_cell_side_angstrom": 10.823, "positions_angstrom": {"Hf": [[8.892, 10.397, 1.788], [5.9, 7.585, 8.304], [8.053, 10.054, 8.581], [3.092, 9.571, 9.119], [8.176, 1.856, 10.113], [7.466, 4.882, 7.154], [2.579, 3.383, 7.881], [7.22, 10.257, 5.446], [9.813, 2.792, 2.257], [10.643, 4.519, 4.961], [5.072, 1.08, 8.159], [9.191, 7.276, 5.693], [3.639, 9.212, 5.939], [4.842, 2.329, 5.078], [0.738, 1.078, 10.423], [4.458, 5.652, 5.571], [2.448, 3.511, 3.143], [0.84, 8.928, 0.754], [10.346, 2.378, 7.427], [7.1, 4.581, 3.812], [6.096, 9.362, 0.342], [3.583, 3.412, 0.126], [0.121, 9.981, 7.389], [6.339, 7.874, 3.341], [9.186, 7.03, 9.474], [6.162, 2.096, 1.821], [6.841, 4.632, 10.583], [9.348, 6.601, 1.927]], "La": [[3.509, 10.498, 2.548], [1.316, 7.507, 4.123], [1.72, 6.624, 7.901], [3.614, 6.777, 0.821]], "O": [[5.928, 6.509, 6.595], [6.563, 9.32, 7.358], [7.599, 6.352, 2.783], [10.24, 4.801, 1.67], [4.994, 8.439, 1.901], [4.947, 7.955, 10.161], [4.863, 10.49, 9.733], [6.359, 2.557, 3.752], [6.256, 2.569, 10.628], [5.267, 9.364, 4.613], [7.116, 4.024, 1.772], [3.314, 1.572, 4.01], [1.738, 2.488, 0.684], [2.201, 8.261, 2.075], [3.267, 5.082, 7.101], [0.203, 0.887, 6.283], [4.92, 4.941, 0.199], [5.67, 0.138, 1.659], [8.786, 10.398, 6.695], [2.488, 4.741, 1.473], [7.064, 1.057, 8.512], [10.347, 7.448, 0.329], [0.985, 3.522, 6.514], [9.141, 3.675, 6.605], [10.325, 10.387, 0.24], [10.538, 8.886, 5.559], [3.28, 7.286, 5.402], [5.913, 0.876, 6.066], [3.706, 2.223, 9.317], [3.727, 10.645, 7.387], [7.676, 8.339, 4.825], [10.648, 5.748, 9.082], [9.988, 2.563, 0.124], [1.578, 5.132, 4.108], [6.098, 4.077, 5.803], [4.006, 8.13, 7.833], [8.45, 10.756, 3.863], [8.186, 1.575, 1.548], [6.439, 5.648, 8.863], [9.655, 0.923, 8.827], [10.018, 6.462, 3.865], [0.853, 2.666, 8.938], [2.497, 4.656, 9.556], [5.43, 6.13, 3.802], [2.196, 10.506, 0.411], [1.396, 10.778, 8.837], [10.523, 0.872, 2.388], [0.099, 6.211, 6.175], [2.042, 8.02, 10.055], [3.912, 4.046, 4.405], [2.275, 9.793, 4.554], [7.753, 10.636, 10.65], [4.107, 2.499, 6.94], [7.402, 8.352, 9.63], [1.785, 8.89, 7.23], [9.841, 8.836, 8.634], [0.554, 2.903, 3.657], [8.963, 3.698, 3.833], [8.132, 5.581, 5.319], [8.241, 6.045, 0.162], [8.077, 3.672, 9.113], [8.454, 6.729, 7.552], [4.193, 2.612, 1.852], [7.594, 8.771, 1.789], [10.39, 8.966, 2.503]], "Y": [[0.537, 4.373, 10.628], [10.773, 10.765, 4.301]]}}, "run_times": ["melt and quench on the learned potential PET-MAD-S 1.6 (with VASP's single points, to correct its pressure), 6 runs (99 atoms): 5,638 to 8,341 s each on 4 vCPUs (AMD EPYC).", "r²SCAN+rVV10 relaxation in VASP, 6 runs (99 atoms): 360 to 2,851 s each on 16 vCPUs (AMD EPYC, Intel Xeon).", "r²SCAN response to a field in VASP, 4 runs (99 atoms): 1,597 to 3,383 s each on 16 vCPUs (AMD EPYC, Intel Xeon).", "r²SCAN+rVV10 force constants in VASP, 4 runs (99 atoms): 733 to 2,296 s each on 16 vCPUs (AMD EPYC, Intel Xeon).", "r²SCAN+rVV10 elastic constants in VASP, 6 runs (99 atoms): 1,496 to 3,519 s each on 16 vCPUs (AMD EPYC, Intel Xeon).", "HSE06 levels in VASP, 4 runs (99 atoms): 277 to 337 s each on 16 vCPUs (AMD EPYC, Intel Xeon).", "r²SCAN optical spectrum in VASP, 4 runs (99 atoms): 830 to 1,580 s each on 16 vCPUs (AMD EPYC)."]}